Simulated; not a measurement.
{"material": "amorphous SiO₂/largely crystalline HfO₂ with an oxide layer of 75% Nb and 25% Te", "family": "dipole layers between amorphous silica and largely crystalline hafnia", "design": {"dopant": "Te", "codopant": "Nb", "share": 75}, "added_cations_1e14_per_cm2": {"Nb": 5.44, "Te": 1.81}, "method": "Learned potentials made this structure. NEP89 quenched the two films, and PET-MAD relaxed them, and then, with every mass set to 25 u, melted the middle of the stack at 5000 K, held it at 3200 K for 4.5 ps, cooled it to 1400 K in 9 ps and then to 100 K, and relaxed it. r²SCAN at 500 eV (PAW, Γ point, dipole correction) then relaxed it for up to 12 steps, towards 0.12 eV/Å. Atoms tagged 0 stayed where the potentials put them, and those tagged 2 moved as one body. The undoped stacks' and crystalline oxides' values were calculated beforehand in the DFT code, with the same PAW files. A threshold shift is the vacuum step of a blank, which is the same stack with a layer of HfO₂, less this stack's.", "check_against_measurements": "This method missed its check: for six elements, differences between mean shifts were 0.32 V off, where 0.25 was allowed and predicting no change gives 0.44. That supports a large change's direction, and not its size. The other quantities are unchecked. No measured shift was compared for Nb. No measured shift was compared for Te.", "limits": "There is no silicon channel, gate metal or fixed charge, and the layer was put at the interface by hand. The potentials have no explicit long-range electrostatics. PET-MAD's energies favour large dipoles more than r²SCAN's do, so it probably exaggerates differences between layers. The slab's free faces can set its gap. The melt's height is fixed by an assumed volume for each oxide, which the added thickness mostly repeats.", "note": "This is one small glass. Its step scatters from glass to glass by 0.6 to 1.2 V, depending on the layer, so only the mean of many is a prediction. A state's shares are as the DFT code divides it among the atoms, and another division would give other shares.", "zero_of_the_shifts": "The blank only adds HfO₂ to HfO₂, which should shift nothing, yet its vacuum step lies 0.26 ± 0.05 V from that of the stack with no layer, for an unknown cause. So the zero of these shifts is unsure by about that much, and those from the blank were mostly more negative than the measured ones.", "threshold_shift_of_all_cells_V": {"mean": -0.487, "standard_error": 0.064, "cells": 126, "mean_from_the_stack_with_no_layer": -0.21}, "r2SCAN": {"vacuum_step_hafnia_less_silica_eV": -0.576, "slab_gap_eV": 2.867, "highest_filled_state_shares": {"O": 0.77, "Si": 0.0, "Hf": 0.03, "Nb": 0.02, "Te": 0.18}, "lowest_empty_state_shares": {"O": 0.3, "Si": 0.01, "Hf": 0.02, "Nb": 0.66, "Te": 0.0}, "threshold_shift_V": -1.099, "largest_force_left_eV_per_angstrom": 0.085, "dopants": {"Nb": {"effective_coordination_number": 4.78, "oxygen_bond_angstrom": 1.929, "share_of_its_oxygens_on_Si": 0.21, "share_of_its_oxygens_on_Hf": 0.75}, "Te": {"effective_coordination_number": 3.68, "oxygen_bond_angstrom": 1.942, "share_of_its_oxygens_on_Si": 0.12, "share_of_its_oxygens_on_Hf": 0.75}}, "Si_O_Si_bridges": 42, "oxygens_on_one_Si": 12, "O_O_bonds": 0}, "structure_from_the_learned_potentials": {"cell_angstrom": [10.5, 10.5, 30.0], "elements": "O O O Si O O O Si Si Si O O O O Si O O O O O O O O O O Si Si O O O Si Si O Si O O Si O O O Si Si Si O Si O O Si O O O O O O O O Si O Si O O Si Si O Si O Si Si O Si O O O Hf O O Hf O O Hf O O O Hf O O Hf Hf Hf O O Hf Hf O O O Hf Hf O O O O O O O Hf O Hf Hf Hf O O O O O O O Hf O O Hf O O Hf O Hf O O O Hf Hf O Hf O O O O O O O O Hf Hf O O O O Nb O O O O Nb Te Nb Nb Te O O O O O O O O Nb Nb O O O O", "tags": "100111011010110110000010100110101110001000001010011100100010110000110111221221111112122221112211212222122111121212221111221121111111212112222121111111111111111111111111111", "positions_angstrom": [[10.339, 7.727, 12.43], [8.244, 7.063, 5.238], [1.873, 1.411, 7.057], [2.764, 4.786, 13.232], [3.019, 3.742, 10.276], [2.583, 6.332, 10.186], [1.326, 9.439, 7.326], [6.792, 7.358, 10.16], [9.662, 2.688, 9.661], [7.905, 9.722, 8.533], [6.392, 1.197, 12.056], [9.821, 8.393, 6.516], [3.555, 4.184, 14.527], [1.913, 3.55, 12.6], [4.308, 3.884, 6.446], [2.522, 1.37, 11.248], [5.742, 3.136, 10.257], [9.495, 9.501, 8.863], [7.973, 9.884, 5.322], [5.726, 4.216, 5.723], [7.394, 2.097, 5.59], [3.8, 10.243, 7.551], [9.226, 4.78, 14.183], [7.485, 3.846, 7.639], [7.426, 6.125, 9.272], [7.238, 3.66, 6.026], [0.405, 1.994, 6.806], [0.434, 2.671, 10.648], [7.509, 3.619, 12.26], [1.698, 5.361, 7.793], [4.134, 1.171, 15.565], [2.68, 9.256, 8.174], [3.936, 5.296, 12.195], [2.757, 10.28, 11.275], [8.292, 2.01, 10.322], [7.784, 0.582, 7.652], [1.443, 4.853, 6.262], [3.001, 4.612, 5.752], [1.722, 5.934, 13.668], [8.394, 4.509, 5.248], [8.338, 4.94, 8.497], [3.43, 1.327, 7.446], [1.965, 6.646, 8.732], [0.536, 7.417, 8.789], [5.329, 0.199, 12.857], [4.382, 4.26, 8.05], [9.293, 4.259, 9.561], [0.031, 8.687, 7.918], [7.431, 8.528, 7.494], [2.496, 9.651, 9.774], [1.699, 9.769, 12.408], [4.54, 1.086, 13.973], [0.649, 3.451, 6.169], [0.347, 5.81, 5.459], [7.056, 9.001, 9.782], [4.195, 2.248, 6.359], [9.213, 5.822, 5.774], [9.158, 5.789, 7.401], [6.939, 2.486, 11.215], [9.852, 1.128, 5.926], [3.362, 7.752, 12.241], [1.978, 2.849, 11.148], [8.248, 0.815, 6.098], [3.086, 7.684, 8.113], [8.273, 8.459, 6.079], [10.147, 2.132, 8.201], [3.828, 6.615, 11.222], [4.33, 3.323, 9.409], [3.798, 1.894, 8.918], [8.049, 3.698, 13.82], [8.814, 10.142, 12.864], [5.219, 6.995, 10.435], [9.235, 1.052, 22.487], [5.311, 9.889, 23.187], [3.819, 9.588, 20.027], [4.037, 2.746, 24.385], [5.51, 6.21, 22.875], [1.266, 9.89, 20.793], [9.501, 7.945, 22.026], [2.371, 4.27, 20.668], [9.874, 5.742, 20.727], [0.99, 9.435, 17.084], [4.577, 10.23, 16.224], [2.93, 7.772, 24.131], [3.529, 2.951, 19.655], [1.143, 4.422, 22.692], [5.404, 2.676, 22.845], [7.864, 1.01, 24.023], [0.473, 6.418, 22.675], [6.287, 4.384, 19.481], [4.403, 0.869, 18.524], [0.871, 1.061, 16.687], [2.69, 4.425, 23.994], [3.491, 9.727, 24.58], [8.986, 3.803, 22.221], [7.273, 6.74, 21.843], [0.072, 2.62, 22.952], [2.794, 1.001, 20.129], [6.11, 8.158, 23.676], [6.959, 5.997, 24.372], [3.897, 4.329, 22.349], [6.425, 4.395, 22.468], [1.478, 7.736, 18.946], [8.824, 9.53, 23.985], [1.236, 8.367, 23.222], [8.239, 4.515, 20.428], [8.58, 2.377, 20.015], [5.139, 8.408, 15.309], [7.419, 0.757, 20.623], [8.086, 7.631, 23.546], [5.828, 8.0, 19.563], [9.233, 2.679, 24.504], [4.757, 4.51, 17.401], [1.56, 2.755, 24.557], [1.661, 6.181, 24.436], [1.214, 0.763, 23.016], [4.324, 10.163, 11.704], [7.927, 8.115, 20.394], [6.855, 9.396, 21.563], [4.249, 6.012, 19.912], [10.322, 9.86, 22.423], [3.964, 7.799, 22.473], [6.793, 10.294, 18.986], [5.271, 2.755, 18.546], [6.248, 0.066, 24.762], [1.756, 7.99, 13.401], [7.189, 2.448, 17.59], [9.234, 4.308, 18.647], [1.431, 4.903, 19.121], [3.13, 7.673, 20.205], [10.383, 6.07, 18.732], [9.607, 0.619, 18.041], [7.997, 4.323, 23.87], [1.6, 0.862, 18.612], [6.528, 0.948, 22.458], [2.044, 6.397, 21.342], [3.044, 8.221, 15.108], [6.758, 2.762, 24.353], [9.389, 6.055, 23.882], [3.914, 0.95, 22.509], [4.116, 6.038, 24.394], [0.173, 9.624, 19.123], [2.79, 1.146, 24.155], [1.515, 2.453, 21.138], [1.071, 6.222, 16.781], [7.543, 7.336, 11.623], [2.543, 1.375, 15.727], [1.983, 7.895, 16.806], [10.292, 2.73, 16.711], [9.087, 6.177, 16.834], [5.25, 6.32, 15.312], [10.466, 0.303, 14.969], [8.669, 8.211, 12.842], [10.001, 1.05, 13.364], [5.176, 9.592, 18.315], [9.948, 6.25, 15.313], [5.84, 6.165, 18.687], [8.641, 2.178, 14.115], [7.691, 6.312, 19.387], [0.499, 7.868, 15.057], [4.898, 2.413, 16.256], [8.477, 7.396, 14.471], [9.173, 9.978, 20.524], [3.667, 8.066, 17.744], [5.893, 2.099, 20.471], [5.092, 4.459, 15.564], [8.941, 2.447, 18.055], [6.769, 3.96, 14.776], [6.172, 8.554, 16.96], [5.938, 9.395, 13.685], [9.488, 8.003, 18.973]]}, "structure_after_r2SCAN": {"cell_angstrom": [10.5, 10.5, 30.0], "elements": "O O O Si O O O Si Si Si O O O O Si O O O O O O O O O O Si Si O O O Si Si O Si O O Si O O O Si Si Si O Si O O Si O O O O O O O O Si O Si O O Si Si O Si O Si Si O Si O O O Hf O O Hf O O Hf O O O Hf O O Hf Hf Hf O O Hf Hf O O O Hf Hf O O O O O O O Hf O Hf Hf Hf O O O O O O O Hf O O Hf O O Hf O Hf O O O Hf Hf O Hf O O O O O O O O Hf Hf O O O O Nb O O O O Nb Te Nb Nb Te O O O O O O O O Nb Nb O O O O", "tags": "100111011010110110000010100110101110001000001010011100100010110000110111221221111112122221112211212222122111121212221111221121111111212112222121111111111111111111111111111", "positions_angstrom": [[10.425, 7.818, 12.247], [8.244, 7.063, 5.238], [1.873, 1.411, 7.057], [2.725, 4.856, 13.21], [3.093, 3.785, 10.278], [2.582, 6.307, 10.167], [1.326, 9.439, 7.326], [6.809, 7.342, 10.142], [9.715, 2.72, 9.64], [7.905, 9.722, 8.533], [6.514, 1.178, 11.868], [9.821, 8.393, 6.516], [3.516, 4.258, 14.488], [1.877, 3.634, 12.554], [4.308, 3.884, 6.446], [2.621, 1.453, 11.253], [5.802, 3.14, 10.162], [9.495, 9.501, 8.863], [7.973, 9.884, 5.322], [5.726, 4.216, 5.723], [7.394, 2.097, 5.59], [3.8, 10.243, 7.551], [9.368, 4.845, 13.9], [7.485, 3.846, 7.639], [7.426, 6.114, 9.239], [7.238, 3.66, 6.026], [0.405, 1.994, 6.806], [0.51, 2.699, 10.581], [7.57, 3.675, 12.088], [1.698, 5.361, 7.793], [4.317, 1.243, 15.326], [2.68, 9.256, 8.174], [3.918, 5.364, 12.2], [2.829, 10.36, 11.207], [8.365, 2.004, 10.245], [7.784, 0.582, 7.652], [1.443, 4.853, 6.262], [3.001, 4.612, 5.752], [1.665, 6.01, 13.613], [8.394, 4.509, 5.248], [8.338, 4.94, 8.497], [3.43, 1.327, 7.446], [1.965, 6.646, 8.732], [0.536, 7.417, 8.789], [5.458, 0.198, 12.658], [4.382, 4.26, 8.05], [9.328, 4.283, 9.543], [0.031, 8.687, 7.918], [7.431, 8.528, 7.494], [2.471, 9.712, 9.741], [1.764, 9.892, 12.341], [4.701, 1.135, 13.739], [0.649, 3.451, 6.169], [0.347, 5.81, 5.459], [7.062, 9.0, 9.777], [4.195, 2.248, 6.359], [9.213, 5.822, 5.774], [9.158, 5.789, 7.401], [7.014, 2.505, 11.099], [9.852, 1.128, 5.926], [3.394, 7.833, 12.096], [2.027, 2.907, 11.128], [8.248, 0.815, 6.098], [3.086, 7.684, 8.113], [8.273, 8.459, 6.079], [10.147, 2.132, 8.201], [3.848, 6.63, 11.165], [4.364, 3.319, 9.392], [3.798, 1.894, 8.918], [8.159, 3.792, 13.627], [8.871, 10.2, 12.742], [5.235, 6.96, 10.37], [9.455, 1.185, 22.142], [5.532, 10.022, 22.843], [4.03, 9.721, 19.702], [4.258, 2.879, 24.041], [5.731, 6.342, 22.53], [1.487, 10.032, 20.466], [9.711, 8.088, 21.676], [2.6, 4.408, 20.337], [10.064, 5.901, 20.405], [1.215, 9.6, 16.803], [4.757, 10.31, 15.998], [3.151, 7.904, 23.787], [3.759, 3.071, 19.369], [1.363, 4.555, 22.348], [5.625, 2.809, 22.5], [8.085, 1.142, 23.678], [0.694, 6.551, 22.33], [6.5, 4.533, 19.179], [4.629, 0.996, 18.231], [1.063, 1.218, 16.411], [2.911, 4.558, 23.65], [3.712, 9.859, 24.236], [9.208, 3.94, 21.885], [7.504, 6.843, 21.492], [0.293, 2.753, 22.607], [3.003, 1.141, 19.836], [6.33, 8.29, 23.332], [7.18, 6.13, 24.028], [4.117, 4.462, 22.005], [6.646, 4.528, 22.123], [1.728, 7.865, 18.632], [9.045, 9.663, 23.641], [1.457, 8.5, 22.878], [8.416, 4.666, 20.129], [8.8, 2.504, 19.709], [5.296, 8.455, 15.124], [7.662, 0.871, 20.304], [8.306, 7.764, 23.202], [5.931, 8.068, 19.311], [9.454, 2.812, 24.16], [4.914, 4.596, 17.153], [1.78, 2.888, 24.212], [1.882, 6.313, 24.091], [1.435, 0.896, 22.672], [4.41, 10.192, 11.526], [8.162, 8.234, 20.056], [7.097, 9.506, 21.241], [4.432, 6.074, 19.576], [10.542, 9.992, 22.079], [4.185, 7.932, 22.129], [7.02, 10.34, 18.695], [5.491, 2.862, 18.26], [6.469, 0.199, 24.418], [1.815, 8.12, 13.27], [7.393, 2.565, 17.302], [9.42, 4.435, 18.371], [1.63, 5.007, 18.799], [3.408, 7.784, 19.9], [10.586, 6.172, 18.421], [9.828, 0.778, 17.752], [8.217, 4.456, 23.526], [1.827, 1.019, 18.31], [6.748, 1.081, 22.114], [2.274, 6.53, 21.007], [3.182, 8.332, 14.874], [6.979, 2.894, 24.008], [9.61, 6.188, 23.538], [4.135, 1.083, 22.164], [4.336, 6.17, 24.049], [0.398, 9.762, 18.804], [3.01, 1.278, 23.811], [1.725, 2.593, 20.812], [1.305, 6.312, 16.479], [7.582, 7.288, 11.574], [2.733, 1.463, 15.447], [2.153, 8.02, 16.571], [10.51, 2.9, 16.419], [9.341, 6.148, 16.543], [5.312, 6.392, 15.078], [10.588, 0.42, 14.756], [8.747, 8.264, 12.698], [10.042, 1.124, 13.173], [5.371, 9.71, 18.038], [10.203, 6.28, 15.03], [6.028, 6.283, 18.368], [8.707, 2.256, 13.935], [7.888, 6.468, 19.018], [0.595, 8.023, 14.902], [5.1, 2.487, 15.98], [8.642, 7.444, 14.301], [9.394, 10.105, 20.185], [3.912, 8.162, 17.425], [6.138, 2.22, 20.14], [5.179, 4.538, 15.332], [9.147, 2.594, 17.758], [6.888, 4.108, 14.569], [6.403, 8.638, 16.698], [6.074, 9.399, 13.459], [9.732, 8.126, 18.63]]}, "run_times": ["melt and quench of 2 cells with the learned potential PET-MAD, 64 runs (171 atoms): 3,088 to 7,959 s each on 4 vCPUs (AMD EPYC, Intel Xeon).", "r²SCAN relaxation, 128 runs (171 atoms): 127 to 1,144 s each on 16 vCPUs (AMD EPYC, Intel Xeon).", "HSE06 single point, 4 runs (171 atoms): 452 to 833 s each on 16 vCPUs (AMD EPYC, Intel Xeon)."]}